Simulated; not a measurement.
{"formula": "TiMnAl", "space_group": "Amm2", "property": "relaxed structure and formation energy", "method": {"name": "r²SCAN", "program": "dft", "known_error": "On magnetic metals in our tests, it missed measured formation enthalpies by 0.08 eV per atom and volumes by 2% on average. Its competing phases and elements may have used any of our builds. Put on one zero, their energies agreed within 0.13 meV per atom in nine of ten, but about one magnetic run in fifty ended in another state."}, "notes": ["A learned potential took the relaxation's first steps, and DFT finished it. No distortion of lower symmetry was looked for, except any that an order of spins or orbitals brings, so the crystal may be unstable against one.", "The hull is built from a list of measured and predicted phases of these elements, in the same method. Most of those were relaxed by a learned potential and then loosely by DFT, which in a few left the potential's cell as it was.", "In our tests the cohesive energies of 22 transition metals missed by 0.4 eV per atom on average, and a compound carries its elements' errors in proportion.", "The states at the Fermi level are averaged over about 0.1 eV.", "A label such as Ti1 counts that element's sites, in the structure's order.", "The formation energy is relative to ω-Ti (lower in r²SCAN than its usual form), antiferromagnetic δ-Mn (lower in r²SCAN than its usual form) and fcc Al.", "Our list of phases has no other structure of this formula, so none was compared.", "The relaxed crystal is itself among the listed phases, one from the Materials Project.", "r²SCAN can give a metal moments that are too large, or that the real one lacks, and can choose the wrong order.", "r²SCAN's large moments on Mn made several metals' volumes over 5% too large in our tests."], "caution": "Some of these results are doubtful; see the notes after them.", "values": {"formation_energy_eV_per_atom": -0.304, "energy_above_hull_meV_per_atom": 56, "cohesive_energy_eV_per_atom": 4.14, "band_gap_eV": 0.0, "states_at_fermi_level_per_eV_per_atom": 0.69, "unenhanced_sommerfeld_coefficient_mJ_per_K2_per_mol_of_atoms": 1.62, "density_g_per_cm3": 4.73, "volume_Å3_per_atom": 15.17, "magnetic_order": "ferrimagnetic", "kind_of_order_is_decided_in_this_method": false, "net_moment_μB_per_formula_unit": 0.64, "dimensions_of_bonding": 3, "is_polar": true, "nearest_neighbours_Å": {"Mn–Mn": 2.38, "Al–Al": 2.46, "Mn–Al": 2.47, "Ti–Mn": 2.9, "Ti–Al": 2.91}, "neighbours": {"Ti1": "5 Al (1 at 2.91, 2 at 2.99 and 2 at 3.00 Å), 7 Mn (2 at 2.92, 4 at 2.93 and 1 at 2.99 Å) and 4 Ti (1 at 2.95, 2 at 3.09 and 1 at 3.14 Å)", "Ti2": "5 Mn (2 at 2.90, 1 at 2.91 and 2 at 2.97 Å), 7 Al at 2.95 to 3.01 Å and 4 Ti (2 at 3.09, 1 at 3.13 and 1 at 3.14 Å)", "Mn1 and Mn3": "4 Mn at 2.38 to 2.67 Å, 2 Al at 2.51 to 2.53 Å and 6 Ti at 2.90 to 2.93 Å [icosahedron]", "Mn2": "6 Al (2 at 2.47, 2 at 2.55 and 2 at 2.59 Å) and 6 Ti (4 at 2.97 and 2 at 2.99 Å) [icosahedron]", "Al1": "4 Mn (2 at 2.51, 1 at 2.53 and 1 at 2.55 Å), 2 Al at 2.60 Å and 6 Ti at 2.91 to 3.01 Å [icosahedron]", "Al2": "4 Al (1 at 2.46, 1 at 2.58 and 2 at 2.60 Å), 2 Mn at 2.47 and 2.59 Å and 6 Ti (2 at 2.96 and 4 at 2.99 Å) [icosahedron]"}, "lowest_mixture_of_other_formulas": [{"formula": "Ti3Mn8Al5", "space_group": "I4/mmm", "share_of_atoms": 0.464, "formation_energy_eV_per_atom": -0.321, "structure_is_from": "our own calculations"}, {"formula": "Ti2MnAl", "space_group": "F-43m", "share_of_atoms": 0.406, "formation_energy_eV_per_atom": -0.368, "structure_is_from": "the Materials Project"}, {"formula": "TiAl2", "space_group": "I4_1/amd", "share_of_atoms": 0.13, "formation_energy_eV_per_atom": -0.471, "structure_is_from": "the Materials Project"}], "energy_above_that_mixture_meV_per_atom": 56}, "structure": {"cell": {"a": 8.218, "b": 5.045, "c": 8.785}, "sites": [["Ti", "4c", 0.1797, 0, 0], ["Ti", "4c", 0.3098, 0, 0.3364], ["Mn", "2a", 0, 0, 0.4971], ["Mn", "2b", 0.5, 0, 0.8383], ["Mn", "4d", 0, 0.2356, 0.2546], ["Al", "4c", 0.2435, 0, 0.6739], ["Al", "4e", 0.5, 0.244, 0.0824]], "relaxed_in": "r²SCAN", "before_relaxation": {"source": "a calculated one from the Materials Project", "space_group": "Amm2", "cell": {"a": 8.135, "b": 4.973, "c": 8.501}, "sites": [["Ti", "4c", 0.175, 0, 0], ["Ti", "4c", 0.3034, 0, 0.3373], ["Mn", "2a", 0, 0, 0.4966], ["Mn", "2b", 0.5, 0, 0.8388], ["Mn", "4d", 0, 0.2322, 0.2634], ["Al", "4c", 0.2399, 0, 0.6784], ["Al", "4e", 0.5, 0.2438, 0.083]]}}, "notes_on_the_results": {"notes": ["The magnetic order is undecided, since the lowest states are too close to rank with confidence.", "In its magnetic order, a distortion strains the crystal by up to 1.0% and shifts atoms by up to 0.03 Å, which is averaged out in the structure that is given."]}, "run_times": {"relaxation_and_ground_state": ["The learned potential PET-OMat, first guess at the structure, which DFT may not use (12 atoms): 9 s on 4 vCPUs (AMD EPYC).", "r²SCAN single point (12 atoms, 48 k-points, spin-polarised): 32 s on 4 vCPUs (AMD EPYC).", "r²SCAN relaxation, 6 runs (spin-polarised): from 25 s (12 atoms, 216 k-points, 6 steps) to 74 s (12 atoms, 240 k-points, 10 steps) on 16 vCPUs (AMD EPYC), summing to 4.8 min.", "r²SCAN single point, 35 runs (spin-polarised): from 9 s (12 atoms, 256 k-points, light settings) to 64 s (24 atoms, 240 k-points) on 16 vCPUs (AMD EPYC), summing to 13 min.", "r²SCAN single point with band energies (12 atoms, 480 k-points, bands at 378 k-points, spin-polarised): 91 s on 16 vCPUs (AMD EPYC).", "Together these used 5.3 vCPU-hours."]}}